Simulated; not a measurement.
{"formula": "RbBa2CrBr8", "space_group": "P2/m", "property": "magnetic ordering temperature, exchange couplings and magnons", "method": {"name": "r²SCAN+U+rVV10 (U = 1 eV on Cr) fit to collinear orders' energies, with a classical Monte Carlo", "program": "The DFT code and UppASD 6.0.2", "known_error": "On oxides and fluorides with a U it was mostly too low, and came within a quarter of the measured ordering temperature for 7 of 9 in our first test but only 1 of 11 in a second, where it gave 0.1 to 2 times the measured one, and it was far too high for a ferromagnetic iodide."}, "notes": ["The couplings are from the energies of collinear orders, with the relaxed crystal held. 14 runs were made, in cells of up to 24 atoms. The k-meshes have 12 to 18 points.", "The magnons are from linear spin-wave theory without anisotropy.", "The Curie–Weiss temperature is much rougher than an ordering temperature, and can have the wrong sign where couplings compete.", "A coupling's neighbours are the number of such pairs that an atom of its first site has, on average.", "With the same couplings, quantum spins S would have mean-field and Curie–Weiss temperatures (S + 1)/S times as large as these classical ones.", "With a U the couplings and magnons may still be too strong. Classical spins order too low, which can hide that in the temperature.", "The remaining notes are on the crystal's structure and ground state.", "In our tests on five chlorides and bromides, the gap in r²SCAN with a U was up to 1.5 eV too narrow.", "r²SCAN+U+rVV10 can choose the wrong magnetic order, or give one to a crystal that really has none."], "structure": {"cell": {"a": 7.246, "b": 6.939, "c": 9.085, "beta": 113.18}, "sites": [["Rb", "1a", 0, 0, 0], ["Ba", "2n", 0.4461, 0.5, 0.7232], ["Cr", "1g", 0.5, 0, 0.5], ["Br", "2m", 0.4505, 0, 0.7637], ["Br", "2n", 0.2036, 0.5, 0.9382], ["Br", "4o", 0.2299, 0.2487, 0.3866]], "relaxed_in": "r²SCAN+U+rVV10 (U = 1 eV on Cr)", "starting_structure": "a calculated one from the Alexandria database"}, "values": {"neel_temperature_K": 4.5, "mean_field_temperature_K": 8.9, "curie_weiss_temperature_K": -8.9, "model_keeps_the_order": true, "magnon_bandwidth_meV": 1.5, "fastest_magnon_speed_km_per_s": 1.4, "slowest_magnon_speed_km_per_s": 0.32, "mean_spins_with_what_they_induce_μB": {"Cr": 3.0}, "chief_couplings": [{"pair": "Cr–Cr", "distance_Å": 6.94, "neighbours": 2, "spins": "opposed", "J_meV": -0.93}, {"pair": "Cr–Cr", "distance_Å": 7.25, "neighbours": 2, "spins": "opposed", "J_meV": -0.05}, {"pair": "Cr–Cr", "distance_Å": 9.08, "neighbours": 2, "spins": "opposed", "J_meV": -0.17}]}, "ground_state": {"method": "r²SCAN+U+rVV10", "program": "dft", "energy_above_hull_meV_per_atom": 62, "magnetic_order": "antiferromagnetic"}, "notes_on_the_results": {"notes": ["They are fitted to E = −Σ J e·e over pairs of unit vectors, so a positive J favours parallel spins. There are 4 couplings, out to 9.1 Å, which take in those of longer bonds. Of the couplings, 1 is too small to tell from none, and taken as none. The fit misses the energies by 0.02 meV per spin, where those energies span 2.3 meV per spin.", "All of one atom's couplings add up to: Cr +2.30 meV. In such a sum each counts as positive where it favours this order. In the model, parallel spins lie 2.3 meV per spin above this order, with the structure held.", "In the model this order is stable against every small turn, so no spiral, canting or other order lies lower.", "The remaining notes are on the crystal's structure and ground state.", "The crystal's relaxation began in space group P-1 with 12 atoms in the primitive cell, and ended within 0.03 Å of the higher symmetry of space group P2/m."]}, "run_times": {"this_property": ["r²SCAN+U+rVV10 single point, 14 runs (24 atoms, spin-polarised): from 11 s to 37 s (both of those: 12 k-points) on 16 vCPUs (Intel Xeon), summing to 4.7 min.", "UppASD, classical Heisenberg Monte Carlo temperature scan with the model's ground state and spin waves (2 spins and 6 couplings per cell, supercells of some thousands of spins): 30 s on 16 vCPUs (AMD EPYC).", "Together these used 83 vCPU-minutes."]}}